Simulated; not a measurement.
{"formula": "Pd5PtAs", "space_group": "P4/mmm", "property": "orbital make-up of the electronic states", "method": {"name": "r²SCAN, with Löwdin's projections of the states", "program": "our DFT code", "known_error": "In our tests on 61 crystals, our DFT code and VASP agreed within 0.05 eV on a centre and 1 point on a share nine times in ten, but another choice of orbitals often changes a share by 10 to 60% of itself, and typically moves a centre by 0.1 eV, or by 0.3 for an early metal's d and 0.7 for a metal's p."}, "notes": ["Our DFT code projects the states on free atoms' orbitals, made orthogonal by Löwdin's method, and our own script averages over energy, so counts and shares are approximate.", "A shell's centre is the mean energy of the middle 80% of its filled states, over all its element's atoms, and its marks are the means around their 10% and 90% points. Its count includes its share of the bonds, so a formally empty shell has one too.", "Energies are from the Fermi level, and states are counted down to −12 eV, or −17 for As 4s and As 4p. A shell may have gaps between its marks, so its centre is a mean and needn't be a level. Weight in a distant band can pull a mark far out, and the centre too.", "Densities of states are of both spins, and are converged to about 5%, except beside narrow peaks and in dips. Those at the Fermi level are averaged over about 0.1 eV, so beside a steep edge they take in its tail.", "The rest of the states lies in shells that aren't named, such as most elements' outer s, or in no orbital, as between the atoms. Most metals' empty p shells aren't projected on, so their neighbours' counts and shares take in part of that weight.", "These states are calculated without spin–orbit coupling, which would split Pt 5d."], "structure": {"cell": {"a": 3.946, "c": 7.032}, "sites": [["Pd", "1a", 0, 0, 0], ["Pd", "4i", 0, 0.5, 0.2869], ["Pt", "1c", 0.5, 0.5, 0], ["As", "1d", 0.5, 0.5, 0.5]], "relaxed_in": "r²SCAN", "starting_structure": "a calculated one from the Alexandria database"}, "values": {"filled_shells": {"Pd 4d": {"electrons_per_atom": 9.2, "centre_eV": -2.82, "lower_mark_eV": -5.0, "upper_mark_eV": -0.8}, "Pt 5d": {"electrons_per_atom": 9.1, "centre_eV": -2.54, "lower_mark_eV": -4.7, "upper_mark_eV": -0.5}, "As 4s": {"electrons_per_atom": 1.6, "centre_eV": -12.44, "lower_mark_eV": -13.1, "upper_mark_eV": -5.3}, "As 4p": {"electrons_per_atom": 3.3, "centre_eV": -5.26, "lower_mark_eV": -6.6, "upper_mark_eV": -1.7}}, "states_at_the_fermi_level_per_eV_per_atom": 0.55, "mean_states_per_eV_per_atom_in_ranges_from_the_fermi_level": {"−1.5 to 0 eV": 1.29, "−0.3 to 0 eV": 0.62, "0 to 0.3 eV": 0.49, "0 to 1.5 eV": 0.4}, "shares_at_the_fermi_level_percent": {"Pd 4d": 56, "Pt 5d": 18, "As 4p": 10, "As 4s": 2, "the rest": 14}, "states_at_the_fermi_level_per_eV_per_atom_of_its_element": {"Pd 4d": 0.43, "Pt 5d": 0.68, "As 4s": 0.083, "As 4p": 0.38}}, "ground_state": {"method": "r²SCAN", "program": "our DFT code", "energy_above_hull_meV_per_atom": 17, "magnetic_order": "none"}, "notes_on_the_results": {"notes": ["Within 1.5 eV of the Fermi level the density of states, per eV and atom and averaged over about 0.1 eV, is highest (2.23) at −0.60 eV. It stays above half of that from −0.88 to −0.33 eV. Within 1.5 eV of the Fermi level it is lowest (0.28) at +1.45 eV."]}, "run_times": {"this_property": ["Our DFT code, r²SCAN single point with density of states (7 atoms, 405 k-points, 2,890-point k-mesh for the density of states): 41 s on 4 vCPUs (AMD EPYC)."]}}